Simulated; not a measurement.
{"fragment": "AlH3(N(CH3)3)", "formula": "AlC3H12N", "covered_by": "Br*, 10 in the cell, or 7.3 a nm²", "face": "γ-TiAl(110)", "about": "Part of a network of reactions for the thermal atomic layer deposition of TiAl on itself. The slab was cut from the crystal at rev-vdW-DF2's lattice (a = 2.808, c = 4.064 Å), and is 8.4 Å thick, with its lowest 57% of atoms held and Al outermost. Its indices are those of the usual four-atom cell, whose a is √2 times that one. In rev-vdW-DF2 it had the lowest surface energy, by only 1 to 3%, of 8 endings of 5 low-index faces that aren't polar, each in its smallest cell, at chemical potentials midway between those of the film's equilibria with its two neighbouring solids. In rev-vdW-DF2's tests of this slab with Cl, CO and an adatom, a finer k-mesh than the energies' moved an energy of adsorption by up to 0.02 eV (1.3%), a wider cell (where the site was the same) by 0.02 eV (1.4%), and more held layers by 0.09 eV (6.0%), where the percentages are of those energies' mean size. The film is taken to be this form of the crystal, though it may grow in another, or be amorphous. The clean slab has no moment in rev-vdW-DF2, but r²SCAN+rVV10 has a magnetic state that is 5 meV an atom lower, which isn't used.", "method": "Plane-wave PAW DFT in our DFT code. rev-vdW-DF2 made the structures and vibrations, from starts that learned potentials proposed, and r²SCAN+rVV10, optB88-vdW and RPBE are single points on those structures. optB88-vdW is close kin to rev-vdW-DF2, so their agreement shows little. RPBE has no dispersion, so it binds large fragments too weakly, to the slab and to each other. A star marks what is adsorbed. Energies are electronic, with no zero-point energy unless they say so. PET-MAD ran with D3 dispersion. The slab is Al48Ti36, with its lowest 48 atoms held, in a cell of 1.37 nm² by 27.5 Å, with a dipole correction. Its k-mesh is 2×2 shifted for structures and 3×3 for energies, which are extrapolated from a Gaussian smearing of 0.2 eV. Each energy had a search for lower electronic states. rev-vdW-DF2's also tested for a magnet, and the other methods have spin only where it found one. In a bond or a structure the slab's atoms are marked (s) and the layer's (l), and z is from the slab's highest atom under the layer alone. Atoms count as bonded within 1.22 times the sum of their covalent radii plus 0.1 Å, and hollows of different stacking aren't told apart. Wavenumbers are with the slab held still, so by the reduced mass the stretch of a bond to one of its atoms is too low, by up to about half where that atom is much the lighter. The layer is held still too, so the stretch of a heavy atom's bond to one of its light atoms can be several times too low. The layer's copies are spectators, and whatever the equation names is added to them. Every structure has that same count, which stay whole on the slab but are arranged anew, and its energy is taken against the layer alone, as its own search arranged it, which needn't be the lowest way. What is added can squeeze the spectators into the rest of a small cell, which can cost more than on a wide face at this coverage. Only a metal atom that is added, bare or in a complex, may bond to spectators, and not if one of its ligands is their like. Any other bond to one counts as another species, and so as another step. Whether such a layer would form, or last at a process's temperature, isn't tested here.", "the_layer_alone_in_rev-vdW-DF2": {"copies_by_their_bonds": {"Br to 2 Al": 4, "Br to 1 Al": 3, "Br to 1 Al and 2 Ti": 2, "Br to 1 Al and 1 Ti": 1}, "it_rebuilds_the_face": "It moves atoms of the slab by up to about 1.3 Å."}, "known_errors": ["Against 9 binding energies of H, O and small molecules on Ru, Rh and Ir, derived from measurements, the mean absolute error was 0.33 eV (29% of the mean size) in rev-vdW-DF2, 0.49 (43%) in r²SCAN+rVV10, 0.33 (29%) in optB88-vdW and 0.29 (25%) in RPBE. In rev-vdW-DF2, all of them were too strong. RPBE's error is mostly that of NH₃ and two alkanes, which it binds too weakly or not at all. In rev-vdW-DF2, 7 differences between them of over 0.2 eV (0.61 on average) were 25% off, and 100% had the right sign. So rev-vdW-DF2 missed our pass mark (0.2 eV and 25%, with differences under 50% off and 85% right in sign). Trends between faces are barely tested. No measured case had a halogen, a precursor or a large ligand, or was on Mo or a compound.", "In all 26 whole reactions that were checked against tabulated enthalpies (of metal halides, carbonyls and RuO₄), all four methods put the way from the gaseous precursor to the film too far uphill, by a mean 1.6 to 1.9 eV a molecule (47% to 57% of the mean size). Their spread doesn't show this error, and how it's shared among the steps is unknown.", "That check is of clean faces. Among spectators only two values were checked, water's binding among O on Ru and CO's barrier to burning among O on Rh (with 0.44 of a layer, against the measured 0.5), and the mean absolute error was 0.18 eV (20% of the mean size) in rev-vdW-DF2, 0.33 (37%) in r²SCAN+rVV10, 0.18 (21%) in optB88-vdW and 0.27 (30%) in RPBE. These are too few for a pass.", "A lower arrangement may exist. A fragment that is no step's reactant has seldom had such a start.", "Of 161 random states and tops on covered faces, a search twice as long from another seed found one lower by over 0.1 eV for 29 (18%), by 1.12 eV at most, and only a higher one for 25. It found one for 1 of the 2 that had none.", "In 14 random cases with no spin in the narrower cells, VASP's r²SCAN+rVV10 gave the saddles' heights over their two ends within 0.008 eV of this program's on average (1.0% of their mean size), and 0.04 eV at worst."], "search": "The learned potential PET-MAD relaxed 112 starts, and then 96 changes to the lowest. The starts brought the free molecule down onto the layer or into a hole in it, or took its poses from the clean face, so a lower form may lie behind a barrier. One more lay on top of the layer, with its bonds held until DFT took over. Some were set aside, as one of the slab's atoms left its site (35 starts); it broke up (14 starts). Another learned potential relaxed the lowest again. DFT relaxed 6 of the proposed structures.", "reaction": "AlH3(N(CH3)3)(g) → AlH3(N(CH3)3)*", "its_energy_eV": {"covered": {"rev-vdW-DF2": -1.97, "r²SCAN+rVV10": -2.26, "optB88-vdW": -2.05, "RPBE": -0.79, "range": "1.47 eV, 83% of their mean size (0.29 eV without RPBE)", "signs": "agree"}, "clean": {"rev-vdW-DF2": -1.9, "r²SCAN+rVV10": -2.16, "optB88-vdW": -1.82, "RPBE": -1.03}}, "rise_from_the_clean_face_eV": {"rev-vdW-DF2": -0.07, "r²SCAN+rVV10": -0.09, "optB88-vdW": -0.23, "RPBE": 0.24, "range": "0.47 eV, 298% of their mean size (0.16 eV without RPBE)", "signs": "differ, but only by RPBE's"}, "in_rev-vdW-DF2": {"bonded": "Al to 3 Al; H to 1 Al (×3); Al to a spectator's Br", "bonded_on_the_clean_face": "Al to 4 Al and 1 Ti; H to 1 Al and 2 Ti; H to 1 Al (×2)", "bonds_to_the_slab_Å": {"Al1–Al(s)": [2.88, 2.89, 2.92], "H15–Al(s)": [1.74], "H16–Al(s)": [1.76], "H17–Al(s)": [1.81]}, "own_bonds_Å": {"Al1–N6": 2.07, "C2–N6": 1.49, "N6–C7": 1.49, "N6–C11": 1.49, "Al1–H15": 1.74, "Al1–H16": 1.71, "Al1–H17": 1.7}, "bader_charge_e": -0.23, "bader_charges_e": {"Al1": 2.23, "C2": 0.27, "N6": -1.13, "C7": 0.28, "C11": 0.28}, "work_function_eV": {"the_layer_alone": 5.06, "with_it": 4.1}, "wavenumbers_cm-1": "52 72 91 110 166 185 238 270 277 289 296 329 414 421 510 546 673 773 799 969 973 1034 1082 1083 1107 1144 1159 1218 1220 1221 1358 1393 1397 1425 1427 1430 1435 1437 1455 1457 1465 1536 2933 2938 2942 3013 3018 3025 3046 3048 3060", "to_the_nearest_spectators_Å": ["Al1–Br(l) 2.51", "H3–Br(l) 2.82", "H9–Br(l) 2.96"], "structure_Å": "Al1 0.00 0.00 1.52; C2 0.62 0.90 4.25; H3 0.83 1.87 3.78; H4 1.52 0.27 4.19; H5 0.34 1.05 5.30; N6 -0.50 0.24 3.52; C7 -1.71 1.09 3.62; H8 -1.99 1.20 4.68; H9 -1.52 2.08 3.19; H10 -2.54 0.62 3.08; C11 -0.80 -1.08 4.15; H12 -1.61 -1.57 3.60; H13 0.09 -1.72 4.12; H14 -1.10 -0.91 5.20; H15 -1.13 1.26 1.10; H16 1.23 1.18 1.37; H17 -1.14 -1.22 1.20; Al(s) -1.38 -1.42 -0.58; Al(s) 1.70 1.42 -0.31; Al(s) -1.45 1.38 -0.61; Br(l) 1.88 -1.61 1.97; Br(l) 1.86 4.01 2.25; Br(l) -1.97 4.68 1.84"}, "doubts": ["Some of these results are doubtful; see the notes after them."], "notes_on_the_results": {"doubts": ["AlH3(N(CH3)3)*, with the layer, moves an atom of the slab by about 1.85 Å, so it doesn't simply lie on the face as that was cut.", "In rev-vdW-DF2 1 of 6 starts of AlH3(N(CH3)3)* didn't stay as they were. The lowest of those moved an atom of the surface by 1.9 Å, 0.35 eV above the given state.", "On PET-MAD 20 of 112 starts of AlH3(N(CH3)3)* broke up, so it may split where it reaches the slab, as most of those starts put it in a ready hole in the layer. Its state is only the lowest that stayed whole."]}, "run_times": ["a search for a fragment's layers with the learned potential PET-MAD (104 atoms): 5,865 s on 16 vCPUs (AMD EPYC).", "anneals by molecular dynamics, and relaxations with a learned potential, and not DFT (94 atoms): 144 s on one shared H100.", "relaxations with a learned potential, and not DFT, 2 runs (94 to 111 atoms): 2 to 3 s each on one shared H100.", "rev-vdW-DF2 relaxation of a slab in our DFT code, 11 runs (94 to 111 atoms): 99 to 1,196 s each on 16 vCPUs (AMD EPYC, Intel Xeon).", "rev-vdW-DF2 single point on a slab in our DFT code, with a search for lower electronic states, 9 runs (94 to 111 atoms): 20 to 839 s each on 16 vCPUs (AMD EPYC, Intel Xeon).", "a search for a fragment's poses with the learned potential PET-MAD (101 atoms): 606 s on 16 vCPUs (AMD EPYC).", "a search for a fragment's poses among spectators with the learned potential PET-MAD (111 atoms): 3,912 s on 16 vCPUs (Intel Xeon).", "r²SCAN+rVV10 single point on a slab in our DFT code, with a search for lower electronic states, 5 runs (94 to 111 atoms): 209 to 266 s each on 16 vCPUs (AMD EPYC, Intel Xeon).", "optB88-vdW single point on a slab in our DFT code, with a search for lower electronic states, 5 runs (94 to 111 atoms): 52 to 213 s each on 16 vCPUs (AMD EPYC, Intel Xeon).", "RPBE single point on a slab in our DFT code, with a search for lower electronic states, 5 runs (94 to 111 atoms): 42 to 80 s each on 16 vCPUs (AMD EPYC, Intel Xeon).", "rev-vdW-DF2 force constants of an adsorbate by finite differences in our DFT code, 3 runs (111 atoms): 475 to 1,045 s each on 16 vCPUs (AMD EPYC, Intel Xeon).", "rev-vdW-DF2 relaxation with a molecule's height held in our DFT code, with the learned potential PET-MAD choosing the steps, 2 runs (111 atoms): 183 to 276 s each on 16 vCPUs (AMD EPYC, Intel Xeon)."]}